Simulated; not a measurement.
{"formula": "MgBeTe2", "space_group": "P-4m2", "property": "spin–orbit splittings at the band edges", "method": {"name": "r²SCAN with spin–orbit coupling", "program": "dft", "known_error": "In our tests on 11 semiconductors with no atom heavier than tellurium, r²SCAN's split-off energies were typically 5% under the measured ones (in Carrier and Wei, arXiv:cond-mat/0403409), while its gaps are usually too narrow, and its spin splittings have had only one test against measurement (Sakano et al., arXiv:1205.3005)."}, "notes": ["The bands, and so the gap, were made self-consistent with spin–orbit coupling, with no atom moved.", "The remaining notes are on the crystal's structure and ground state.", "The gap in r²SCAN+rVV10 is typically 20 to 30% too narrow, by our tests.", "With spin–orbit coupling a gap in r²SCAN+rVV10 is usually too narrow, so it needn't be nearer the real one than the gap without."], "caution": "Some of these results are doubtful; see the notes after them.", "structure": {"cell": {"a": 4.203, "c": 6.247}, "sites": [["Mg", "1a", 0, 0, 0], ["Be", "1c", 0.5, 0.5, 0.5], ["Te", "2g", 0, 0.5, 0.2847]], "relaxed_in": "r²SCAN+rVV10", "starting_structure": "a calculated one from the Alexandria database"}, "values": {"r²SCAN_gap_without_the_coupling_eV": 2.61, "r²SCAN_gap_with_the_coupling_eV": 2.34, "valence_top_at": "Γ", "conduction_bottom_at": "Γ", "valence_spin_splitting_meV": 0, "valence_spin_splitting_coefficient_α_eV_Å": "under 0.05", "conduction_spin_splitting_meV": 0, "conduction_spin_splitting_coefficient_α_eV_Å": "under 0.05"}, "ground_state": {"method": "r²SCAN+rVV10", "program": "dft", "energy_above_hull_meV_per_atom": 69, "magnetic_order": "none"}, "notes_on_the_results": {"notes": ["Without the coupling, the valence edge at Γ has three levels within 303 meV. With it, the second pair of levels there lies 173 meV lower than the first, and the third 981 meV lower. The closest fit to one threefold level has a split-off energy of 856 meV. That doesn't count as a value, since levels so far apart may be unrelated, and fit by chance.", "Without the coupling, the conduction edge isn't a threefold level that lies clear of the other bands, so it gets no split-off energy.", "Spins at the valence edge: the band's two branches lie within 1 meV of each other. Near Γ they have no splitting that is linear in k, or one with a coefficient under 0.05 eV Å. The fit gives about 0.010, which is too small to be resolved here.", "Spins at the conduction edge: the band's two branches lie within 1 meV of each other. Near Γ they have no splitting that is linear in k, or one with a coefficient under 0.05 eV Å."]}, "run_times": {"this_property": ["r²SCAN single point, 2 runs (4 atoms): 8 s (96 k-points) and 12 s (384 k-points) on 4 vCPUs (AMD EPYC).", "r²SCAN single point with band energies, 2 runs (4 atoms, 96 k-points): 6 s (bands at 23 k-points) and 13 s (bands at 78 k-points) on 4 vCPUs (AMD EPYC).", "r²SCAN+SOC single point with band energies (4 atoms, 96 k-points, with a search for the band edges over many further k-points): 13 s on 16 vCPUs (AMD EPYC).", "Together these used 6.1 vCPU-minutes."]}}